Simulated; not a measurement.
{"material": "amorphous SiO₂/largely crystalline HfO₂ with an oxide layer of 50% Li and 50% Sn, at 3.6×10¹⁴ cations/cm²", "family": "thinner and thicker dipole layers between amorphous silica and largely crystalline hafnia", "design": {"dopant": "Sn", "codopant": "Li", "share": 50, "cations": 4}, "added_cations_1e14_per_cm2": {"Li": 1.81, "Sn": 1.81}, "method": "Learned potentials made this structure. NEP89 quenched the two films, and PET-MAD relaxed them, and then, with every mass set to 25 u, melted the middle of the stack at 5000 K, held it at 3200 K for 4.5 ps, cooled it to 1400 K in 9 ps and then to 100 K, and relaxed it. r²SCAN at 500 eV (PAW, Γ point, dipole correction) then relaxed it for up to 12 steps, towards 0.12 eV/Å. Atoms tagged 0 stayed where the potentials put them, and those tagged 2 moved as one body. The undoped stacks' and crystalline oxides' values were calculated beforehand in the DFT code, with the same PAW files. A threshold shift is the vacuum step of a blank, which is the same stack with a layer of HfO₂, less this stack's. The blank's layer has as many cations as this one. What HSE06 adds to the blank is taken from a blank with eight. No cell was tested for whether bonds still join the silica to the hafnia.", "check_against_measurements": "At this dose the method failed its check. With La, Al and Y, mean shifts from the blank were 0.165 V off, where predicting no shift gives 0.166, though the three came out in the measured order. From the stack with no layer, which wasn't the check's zero, they were 0.05 V off. The measured values were interpolated or scaled from other doses, and the other elements and quantities are unchecked at this one. No measured shift was compared for Li. No measured shift was compared for Sn.", "limits": "There is no silicon channel, gate metal or fixed charge, and the layer was put at the interface by hand. The potentials have no explicit long-range electrostatics. PET-MAD's energies favour large dipoles more than r²SCAN's do, so it probably exaggerates differences between layers. The slab's free faces can set its gap. The melt's height is fixed by an assumed volume for each oxide, which the added thickness mostly repeats.", "note": "This is one small glass. Its step scatters from glass to glass by 0.6 to 1.2 V, depending on the layer, so only the mean of many is a prediction. A state's shares are as the DFT code divides it among the atoms, and another division would give other shares.", "zero_of_the_shifts": "The blank only adds HfO₂ to HfO₂, which should shift nothing, yet its vacuum step lies 0.21 ± 0.05 V from that of the stack with no layer, for an unknown cause. So the zero of these shifts is unsure by about that much, and those from the blank were mostly more negative than the measured ones.", "threshold_shift_of_all_cells_V": {"mean": -0.306, "standard_error": 0.077, "cells": 124, "mean_from_the_stack_with_no_layer": -0.094}, "r2SCAN": {"vacuum_step_hafnia_less_silica_eV": -0.496, "slab_gap_eV": 3.732, "highest_filled_state_shares": {"Si": 0.0, "O": 0.94, "Hf": 0.05, "Sn": 0.01, "Li": 0.0}, "lowest_empty_state_shares": {"Si": 0.06, "O": 0.58, "Hf": 0.07, "Sn": 0.28, "Li": 0.01}, "threshold_shift_V": -0.685, "largest_force_left_eV_per_angstrom": 0.052, "dopants": {"Li": {"effective_coordination_number": 3.15, "oxygen_bond_angstrom": 1.964, "share_of_its_oxygens_on_Si": 0.71, "share_of_its_oxygens_on_Hf": 0.57}, "Sn": {"effective_coordination_number": 5.34, "oxygen_bond_angstrom": 2.059, "share_of_its_oxygens_on_Si": 0.6, "share_of_its_oxygens_on_Hf": 0.5}}, "Si_O_Si_bridges": 42, "oxygens_on_one_Si": 12, "O_O_bonds": 0}, "structure_from_the_learned_potentials": {"cell_angstrom": [10.5, 10.5, 27.0], "elements": "Si Si O O O Si O Si Si O O Si O O Si O O O O O O Si O O Si Si Si Si O O O Si O O O O Si O Si O O O O O Si O O O Si O O Si O Si O O Si O O O Si O Si O O O O O Si O Si O O O O Hf O Hf O Hf O O Hf O Hf Hf O O Hf O O O Hf O Hf O Hf O O O Hf O Hf O Hf Hf O Hf O O O O O O O O O O O O Hf O O O O Hf Hf O O Hf O O O Hf Hf Hf O Hf O O Hf O O O Sn O O O O Li Li Sn O", "tags": "011011000100011110110110101111011001110111111100100100111010000011000100212111112222122221121212211111221112212111212121221212121222212221112211111111111", "positions_angstrom": [[5.265, 9.789, 6.133], [7.573, 5.761, 9.131], [10.152, 4.913, 15.942], [4.364, 3.748, 6.538], [8.643, 5.382, 10.276], [1.549, 5.911, 12.244], [2.082, 4.79, 7.188], [4.171, 7.804, 8.146], [0.012, 1.104, 6.86], [3.139, 9.824, 12.257], [4.382, 6.175, 7.866], [0.307, 8.926, 5.868], [2.952, 1.602, 7.343], [10.387, 1.662, 13.208], [8.328, 9.018, 11.011], [7.779, 1.618, 12.537], [5.223, 6.516, 12.018], [5.263, 8.869, 7.51], [9.656, 3.281, 11.275], [7.822, 0.014, 10.552], [6.665, 4.502, 8.659], [2.389, 8.64, 13.143], [1.785, 2.929, 9.087], [0.81, 10.486, 5.972], [0.816, 1.799, 14.555], [8.231, 9.89, 6.105], [9.803, 8.926, 13.731], [6.554, 7.136, 12.791], [4.66, 2.553, 15.023], [0.904, 8.942, 13.71], [0.596, 0.721, 8.358], [5.035, 6.352, 10.43], [0.519, 5.748, 13.492], [3.448, 6.298, 5.497], [4.139, 8.991, 5.207], [7.088, 8.294, 11.757], [3.731, 0.556, 11.336], [6.605, 2.655, 10.621], [2.056, 1.378, 8.676], [9.326, 7.588, 14.659], [9.055, 8.307, 9.725], [1.66, 3.166, 14.548], [6.446, 6.725, 9.738], [5.318, 2.18, 17.83], [10.03, 4.553, 10.295], [3.597, 1.82, 12.343], [1.498, 8.148, 5.077], [10.365, 4.466, 8.665], [9.149, 2.576, 12.692], [6.758, 9.815, 5.447], [2.825, 8.132, 7.288], [5.776, 3.519, 9.54], [8.307, 6.558, 7.958], [2.994, 7.885, 5.68], [4.09, 7.575, 9.78], [2.908, 0.67, 9.902], [6.852, 1.143, 11.224], [8.932, 0.849, 6.497], [9.464, 9.018, 12.155], [9.318, 9.075, 5.179], [3.603, 5.219, 6.758], [0.397, 2.699, 6.75], [4.455, 2.186, 7.144], [5.073, 0.924, 6.308], [4.749, 4.639, 10.282], [0.819, 5.353, 10.909], [5.297, 2.321, 8.544], [10.45, 8.149, 7.287], [1.056, 3.74, 7.858], [2.141, 7.405, 12.083], [9.045, 8.014, 8.116], [8.076, 9.159, 7.538], [2.027, 5.793, 21.863], [3.794, 10.261, 16.208], [9.022, 5.793, 21.86], [8.754, 8.821, 16.457], [6.071, 7.679, 14.203], [5.441, 8.836, 15.665], [1.91, 0.647, 14.635], [7.138, 0.813, 17.823], [9.016, 2.984, 21.919], [2.021, 0.542, 21.869], [0.273, 1.834, 21.497], [0.277, 0.581, 19.913], [8.98, 3.254, 16.568], [9.029, 9.672, 20.4], [9.027, 0.544, 21.871], [0.273, 3.307, 20.111], [3.774, 7.083, 21.495], [5.526, 5.024, 18.105], [1.802, 6.425, 16.055], [5.524, 8.233, 21.922], [7.459, 6.041, 17.768], [5.52, 0.542, 21.856], [2.267, 8.614, 16.562], [7.282, 0.576, 19.913], [2.025, 4.42, 20.392], [9.05, 4.613, 18.245], [10.347, 1.811, 15.888], [5.47, 10.334, 14.21], [5.619, 3.57, 16.412], [5.514, 10.108, 18.342], [9.02, 4.418, 20.393], [7.26, 5.829, 19.913], [0.413, 5.922, 17.725], [3.701, 0.866, 17.896], [8.87, 3.61, 13.929], [5.517, 4.423, 20.396], [2.027, 2.985, 21.92], [9.267, 7.131, 17.596], [2.024, 8.235, 21.921], [2.799, 5.024, 12.842], [2.161, 9.887, 18.272], [7.268, 2.242, 16.213], [7.279, 8.553, 20.11], [1.993, 4.687, 18.255], [5.52, 5.791, 21.874], [8.849, 9.913, 18.2], [3.762, 0.574, 19.908], [7.39, 4.79, 16.155], [5.525, 9.664, 20.392], [5.517, 2.983, 21.92], [0.345, 9.419, 16.571], [3.775, 8.549, 20.102], [7.076, 10.059, 16.25], [3.769, 1.834, 21.489], [3.543, 5.988, 17.758], [3.771, 3.297, 20.094], [3.923, 4.845, 16.04], [7.274, 7.082, 21.497], [0.277, 8.553, 20.1], [0.279, 5.83, 19.908], [7.267, 3.303, 20.101], [0.342, 0.684, 17.729], [0.277, 7.087, 21.491], [2.026, 9.671, 20.394], [3.779, 5.826, 19.911], [3.885, 0.95, 14.285], [1.978, 1.821, 17.662], [6.951, 7.647, 16.749], [7.27, 1.836, 21.491], [9.029, 8.233, 21.923], [4.168, 7.718, 16.93], [7.692, 5.991, 12.999], [2.281, 4.949, 14.825], [5.369, 0.435, 11.159], [9.018, 9.976, 14.642], [1.881, 7.319, 18.17], [9.094, 1.902, 18.042], [7.325, 0.503, 14.528], [3.798, 3.683, 12.023], [9.146, 5.596, 14.279], [3.209, 8.395, 14.516]]}, "structure_after_r2SCAN": {"cell_angstrom": [10.5, 10.5, 27.0], "elements": "Si Si O O O Si O Si Si O O Si O O Si O O O O O O Si O O Si Si Si Si O O O Si O O O O Si O Si O O O O O Si O O O Si O O Si O Si O O Si O O O Si O Si O O O O O Si O Si O O O O Hf O Hf O Hf O O Hf O Hf Hf O O Hf O O O Hf O Hf O Hf O O O Hf O Hf O Hf Hf O Hf O O O O O O O O O O O O Hf O O O O Hf Hf O O Hf O O O Hf Hf Hf O Hf O O Hf O O O Sn O O O O Li Li Sn O", "tags": "011011000100011110110110101111011001110111111100100100111010000011000100212111112222122221121212211111221112212111212121221212121222212221112211111111111", "positions_angstrom": [[5.265, 9.789, 6.133], [7.542, 5.783, 9.128], [10.297, 5.158, 15.769], [4.364, 3.748, 6.538], [8.628, 5.471, 10.267], [1.438, 6.128, 12.17], [2.082, 4.79, 7.188], [4.171, 7.804, 8.146], [0.012, 1.104, 6.86], [3.06, 9.995, 12.147], [4.382, 6.175, 7.866], [0.307, 8.926, 5.868], [2.952, 1.602, 7.343], [10.366, 1.834, 13.095], [8.338, 9.144, 10.934], [7.768, 1.744, 12.5], [5.151, 6.669, 11.984], [5.263, 8.869, 7.51], [9.635, 3.374, 11.198], [7.864, 0.156, 10.485], [6.665, 4.502, 8.659], [2.342, 8.845, 13.056], [1.788, 2.93, 9.079], [0.81, 10.486, 5.972], [0.777, 1.998, 14.431], [8.231, 9.89, 6.105], [9.769, 9.103, 13.641], [6.475, 7.363, 12.695], [4.706, 3.045, 14.613], [0.878, 9.094, 13.741], [0.596, 0.721, 8.358], [5.0, 6.398, 10.413], [0.321, 5.972, 13.346], [3.448, 6.298, 5.497], [4.139, 8.991, 5.207], [7.048, 8.473, 11.634], [3.752, 0.667, 11.26], [6.584, 2.743, 10.62], [2.056, 1.378, 8.676], [9.219, 7.824, 14.577], [9.065, 8.363, 9.7], [1.74, 3.299, 14.395], [6.409, 6.752, 9.712], [5.127, 2.645, 17.493], [10.02, 4.655, 10.262], [3.569, 2.001, 12.154], [1.498, 8.148, 5.077], [10.365, 4.466, 8.665], [9.114, 2.742, 12.626], [6.758, 9.815, 5.447], [2.825, 8.132, 7.288], [5.733, 3.558, 9.534], [8.307, 6.558, 7.958], [2.994, 7.885, 5.68], [4.048, 7.604, 9.762], [2.956, 0.671, 9.823], [6.855, 1.234, 11.187], [8.932, 0.849, 6.497], [9.494, 9.124, 12.057], [9.318, 9.075, 5.179], [3.603, 5.219, 6.758], [0.397, 2.699, 6.75], [4.455, 2.186, 7.144], [5.073, 0.924, 6.308], [4.722, 4.699, 10.275], [0.792, 5.508, 10.817], [5.297, 2.321, 8.544], [10.45, 8.149, 7.287], [1.056, 3.74, 7.858], [2.017, 7.629, 12.002], [9.045, 8.014, 8.116], [8.076, 9.159, 7.538], [1.915, 6.255, 21.646], [3.76, 10.692, 16.012], [8.911, 6.255, 21.643], [8.632, 9.228, 16.288], [6.032, 8.025, 14.066], [5.329, 9.22, 15.481], [1.849, 0.824, 14.528], [7.024, 1.245, 17.605], [8.904, 3.446, 21.702], [1.91, 1.004, 21.652], [0.162, 2.296, 21.28], [0.166, 1.043, 19.697], [8.961, 3.61, 16.421], [8.918, 10.134, 20.183], [8.916, 1.006, 21.654], [0.161, 3.769, 19.894], [3.663, 7.545, 21.279], [5.47, 5.475, 17.804], [1.703, 6.861, 15.862], [5.412, 8.695, 21.706], [7.368, 6.466, 17.552], [5.408, 1.004, 21.639], [2.142, 9.026, 16.308], [7.171, 1.038, 19.696], [1.914, 4.882, 20.175], [8.936, 5.038, 18.024], [10.265, 2.108, 15.717], [5.357, 10.721, 13.988], [5.513, 4.018, 16.11], [5.41, 10.577, 18.132], [8.908, 4.88, 20.177], [7.149, 6.291, 19.697], [0.332, 6.383, 17.547], [3.579, 1.298, 17.689], [8.847, 3.817, 13.826], [5.406, 4.884, 20.179], [1.915, 3.447, 21.703], [9.155, 7.535, 17.392], [1.913, 8.697, 21.705], [2.658, 5.285, 12.846], [2.055, 10.326, 18.043], [7.191, 2.744, 16.102], [7.167, 9.015, 19.894], [1.877, 5.13, 18.058], [5.408, 6.253, 21.657], [8.712, 10.348, 17.996], [3.651, 1.036, 19.691], [7.479, 5.302, 15.816], [5.414, 10.126, 20.176], [5.406, 3.445, 21.703], [0.209, 9.79, 16.428], [3.664, 9.011, 19.886], [6.978, 10.512, 16.019], [3.658, 2.295, 21.273], [3.437, 6.416, 17.532], [3.66, 3.759, 19.878], [3.7, 5.154, 15.884], [7.162, 7.544, 21.281], [0.166, 9.015, 19.884], [0.167, 6.292, 19.692], [7.156, 3.765, 19.884], [0.263, 1.064, 17.549], [0.166, 7.548, 21.275], [1.915, 10.133, 20.177], [3.667, 6.288, 19.695], [3.816, 1.366, 14.156], [1.864, 2.255, 17.424], [6.82, 8.095, 16.609], [7.158, 2.298, 21.275], [8.918, 8.695, 21.706], [4.057, 8.155, 16.767], [7.572, 6.19, 12.888], [1.934, 5.19, 14.789], [5.384, 0.51, 11.102], [8.948, 10.223, 14.433], [1.784, 7.768, 17.965], [9.025, 2.31, 17.886], [7.263, 0.762, 14.252], [3.793, 3.91, 12.216], [8.958, 5.836, 14.222], [3.234, 8.687, 14.39]]}, "run_times": ["melt and quench of 2 cells with the learned potential PET-MAD, 64 runs (153 atoms): 2,410 to 6,810 s each on 4 vCPUs (AMD EPYC, Intel Xeon).", "r²SCAN relaxation, 128 runs (153 atoms): 100 to 807 s each on 16 vCPUs (AMD EPYC, Intel Xeon).", "HSE06 single point, 4 runs (153 atoms): 536 to 932 s each on 16 vCPUs (AMD EPYC, Intel Xeon)."]}